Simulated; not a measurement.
{"step": "Mo(PF3)6* → Mo(PF3)5* + PF3*", "covered_by": "H*, 8 in the cell, or 4.6 a nm²", "face": "Mo(110)", "about": "Part of a network of reactions for the thermal atomic layer deposition of Mo on itself. The slab was cut from the crystal at rev-vdW-DF2's lattice (a = 3.149 Å), and is 6.7 Å thick, with its lowest 50% of atoms held. In rev-vdW-DF2's tests of this slab with Cl, CO and an adatom, a finer k-mesh than the energies' moved an energy of adsorption by up to 0.03 eV (1.5%), a wider cell (where the site was the same) by 0.02 eV (0.8%), and more held layers by 0.02 eV (0.9%), where the percentages are of those energies' mean size. ", "method": "Plane-wave PAW DFT in our DFT code. rev-vdW-DF2 made the structures and vibrations, from starts that learned potentials proposed, and r²SCAN+rVV10, optB88-vdW and RPBE are single points on those structures. optB88-vdW is close kin to rev-vdW-DF2, so their agreement shows little. RPBE has no dispersion, so it binds large fragments too weakly, to the slab and to each other. A star marks what is adsorbed. Energies are electronic, with no zero-point energy unless they say so. PET-MAD ran with D3 dispersion. The slab is Mo100, with its lowest 50 atoms held, in a cell of 1.75 nm² by 27.5 Å, with a dipole correction. Its k-mesh is 2×2 shifted for structures and 3×3 for energies, which are extrapolated from a Gaussian smearing of 0.2 eV. Each energy had a search for lower electronic states. rev-vdW-DF2's also tested for a magnet, and the other methods have spin only where it found one. In a bond or a structure the slab's atoms are marked (s) and the layer's (l), and z is from the slab's highest atom under the layer alone. Atoms count as bonded within 1.22 times the sum of their covalent radii plus 0.1 Å, and hollows of different stacking aren't told apart. Wavenumbers are with the slab held still, so by the reduced mass the stretch of a bond to one of its atoms is too low, by up to about half where that atom is much the lighter. The layer is held still too, so the stretch of a heavy atom's bond to one of its light atoms can be several times too low. The layer's copies are spectators, and whatever the equation names is added to them. Every structure has that same count, which stay whole on the slab but are arranged anew, and its energy is taken against the layer alone, as its own search arranged it, which needn't be the lowest way. What is added can squeeze the spectators into the rest of a small cell, which can cost more than on a wide face at this coverage. Only a metal atom that is added, bare or in a complex, may bond to spectators, and not if one of its ligands is their like. Any other bond to one counts as another species, and so as another step. Whether such a layer would form, or last at a process's temperature, isn't tested here. Each reactant and product is at its lowest found, in a cell of its own with the whole layer. But Mo(PF3)6* was sought by landing the free molecule, so a lower form may lie behind a barrier. A path may pass through such a form, and the values still count from the given one.", "the_layer_alone_in_rev-vdW-DF2": {"copies_by_their_bonds": {"H to 3 Mo": 8}}, "search": "The learned potential PET-MAD began 18 scans and 40 guesses with the bonds half made, tried tops in 112 further arrangements of the spectators, and refined the lowest. DFT tried 1 of its lowest paths, and a lower one may exist. Moves between sites, of the spectators too, are taken to be faster than the step.", "known_errors": ["Against 15 barriers of small molecules on Ru, Rh, Ir and NiAl, derived from measurements (three are those of functionals that match molecular beams, one of them RPBE), the mean absolute error was 0.41 eV (46% of the mean size) in rev-vdW-DF2, 0.50 (55%) in r²SCAN+rVV10, 0.35 (39%) in optB88-vdW and 0.16 (18%) in RPBE. On average rev-vdW-DF2 put the 7 from the gas 0.56 eV (77%) too low, the 5 splittings on the surface 0.29 eV (31%) too low and the 3 recombinations 0.28 eV (22%) too high. In rev-vdW-DF2, 29 differences between them of over 0.2 eV (0.87 on average) were 58% off, and 86% had the right sign. So rev-vdW-DF2 missed our pass mark (0.2 eV and 25%, with differences under 50% off and 85% right in sign). RPBE met it. Trends between faces are barely tested. No measured case had a halogen, a precursor or a large ligand, or was on Mo or a silicide.", "In all 26 whole reactions that were checked against tabulated enthalpies (of metal halides, carbonyls and RuO₄), all four methods put the way from the gaseous precursor to the film too far uphill, by a mean 1.6 to 1.9 eV a molecule (47% to 57% of the mean size). Their spread doesn't show this error, and how it's shared among the steps is unknown.", "That check is of clean faces. Among spectators only two values were checked, water's binding among O on Ru and CO's barrier to burning among O on Rh (with 0.44 of a layer, against the measured 0.5), and the mean absolute error was 0.18 eV (20% of the mean size) in rev-vdW-DF2, 0.33 (37%) in r²SCAN+rVV10, 0.18 (21%) in optB88-vdW and 0.27 (30%) in RPBE. These are too few for a pass.", "A lower arrangement may exist. A fragment that is no step's reactant has seldom had such a start.", "Of 161 random states and tops on covered faces, a search twice as long from another seed found one lower by over 0.1 eV for 29 (18%), by 1.12 eV at most, and only a higher one for 25. It found one for 1 of the 2 that had none.", "In 14 random cases with no spin in the narrower cells, VASP's r²SCAN+rVV10 gave the saddles' heights over their two ends within 0.008 eV of this program's on average (1.0% of their mean size), and 0.04 eV at worst."], "outcome": "On the lowest proposed path DFT couldn't converge this step's saddle, so the barrier is only an estimate, which may be too high or too low. The top is no stationary point: DFT relaxed it with its reacting coordinates held where PET-MAD's path was highest, and with springs on any other bond within the adsorbate that was about to part. ", "in_rev-vdW-DF2": {"apart": {"Mo(PF3)6*": "P to 2 Mo"}, "at_the_top": {"bonds_to_the_slab_Å": {"P15–Mo(s)": [2.31, 3.01], "F20–Mo(s)": [2.5]}, "own_bonds_Å": {"Mo1–P3": 2.38, "F2–P3": 1.58, "P3–F4": 1.59, "P3–F5": 1.57, "Mo1–P7": 2.35, "F6–P7": 1.6, "P7–F8": 1.58, "P7–F9": 1.58, "Mo1–P11": 2.25, "F10–P11": 1.58, "P11–F12": 1.58, "P11–F13": 1.59, "F14–P15": 1.64, "P15–F16": 1.59, "P15–F17": 1.61, "Mo1–P19": 2.32, "F18–P19": 1.59, "P19–F20": 1.65, "P19–F21": 1.58, "Mo1–P23": 2.41, "F22–P23": 1.57, "P23–F24": 1.57, "P23–F25": 1.58}, "bader_charge_e": -0.67, "bader_charges_e": {"Mo1": 0.66, "F2": -0.79, "P3": 2.27, "F4": -0.8, "F5": -0.79, "F6": -0.82, "P7": 2.19, "F8": -0.79, "F9": -0.8, "F10": -0.79, "P11": 2.22, "F12": -0.79, "F13": -0.79, "F14": -0.83, "P15": 1.98, "F16": -0.79, "F17": -0.81, "F18": -0.81, "P19": 2.11, "F20": -0.83, "F21": -0.78, "F22": -0.78, "P23": 2.3, "F24": -0.78, "F25": -0.79}, "work_function_eV": {"the_layer_alone": 4.85, "with_it": 5.26}, "wavenumbers_cm-1": "25i 12 18 20 27 29 31 35 42 43 52 62 67 68 75 82 86 89 98 101 108 165 166 170 175 178 188 192 197 203 205 211 213 216 223 225 305 307 315 327 332 340 344 347 357 359 365 373 386 389 401 461 464 473 478 486 511 611 629 734 741 770 778 786 792 800 803 811 817 820 825 836 853 861 889", "to_the_nearest_spectators_Å": ["P15–H(l) 2.62", "P7–H(l) 3.15", "Mo1–H(l) 3.35"], "structure_Å": "Mo1 0.00 0.00 4.40; F2 0.42 -3.24 5.47; P3 -0.66 -2.24 4.90; F4 -1.21 -3.17 3.74; F5 -1.79 -2.52 5.97; F6 -0.09 3.18 2.98; P7 0.66 2.23 4.03; F8 0.53 3.22 5.26; F9 2.14 2.61 3.64; F10 1.33 -1.13 7.26; P11 1.01 0.17 6.41; F12 0.37 1.01 7.58; F13 2.46 0.81 6.49; F14 -2.48 -0.69 2.99; P15 -3.81 -1.28 2.23; F16 -4.19 -2.28 3.41; F17 -4.76 -0.08 2.74; F18 3.20 -0.03 3.08; P19 2.00 -0.90 3.66; F20 2.05 -2.06 2.48; F21 2.88 -1.75 4.66; F22 -3.22 0.04 5.78; P23 -2.05 0.95 5.24; F24 -1.99 1.96 6.45; F25 -2.89 1.85 4.25; Mo(s) -3.47 -2.02 0.07; Mo(s) -4.38 0.57 -0.07; Mo(s) 2.03 -2.06 -0.01; H(l) -2.17 -2.96 1.06; H(l) 1.52 2.16 1.01; H(l) -0.33 -0.36 1.09"}}, "notes": ["Mo(PF3)6* is bound differently on the clean face (no bond to the slab), so the two faces' values are of unlike states.", "The clean face's top is no saddle.", "In RPBE the reactant lies above the free molecule at this structure, so barriers and rates from that state mean little there."], "doubts": ["The barrier to getting through the layer from the gas has no estimate here, and may be what limits this step."], "notes_on_the_results": {"doubts": ["Mo(PF3)6* has a ligand that touches its Mo only by another atom than the usual P, which is 3.90 Å away."]}, "run_times": ["a search for a fragment's layers with the learned potential PET-MAD (142 atoms): 2,122 s on 16 vCPUs (AMD EPYC).", "anneals by molecular dynamics, and relaxations with a learned potential, and not DFT (108 atoms): 107 s on one shared H100.", "relaxations with a learned potential, and not DFT (108 atoms): 2 s on one shared H100.", "rev-vdW-DF2 relaxation of a slab in our DFT code, 4 runs (108 atoms): 71 to 119 s each on 16 vCPUs (AMD EPYC).", "rev-vdW-DF2 single point on a slab in our DFT code, with a search for lower electronic states, 2 runs (108 atoms): 67 to 314 s each on 16 vCPUs (AMD EPYC).", "a search for a fragment's poses with the learned potential PET-MAD (125 atoms): 867 s on 16 vCPUs (AMD EPYC).", "a search for a step's saddles with the learned potential PET-MAD, 2 runs (125 to 133 atoms): 3,967 to 6,509 s each on 16 vCPUs (AMD EPYC).", "a search for a fragment's poses among spectators with the learned potential PET-MAD (133 atoms): 330 s on 16 vCPUs (AMD EPYC).", "rev-vdW-DF2 search for a saddle and its ends in our DFT code, with the learned potential PET-MAD choosing the steps (133 atoms): 6,809 s on 16 vCPUs (AMD EPYC).", "a run of our DFT code that needed more memory, 2 runs (108 to 133 atoms): 346 to 527 s each on 16 vCPUs (AMD EPYC, Intel Xeon).", "rev-vdW-DF2 single point on a slab in our DFT code, with a search for lower electronic states, 2 runs (108 to 133 atoms): 233 to 411 s each on 32 vCPUs (AMD EPYC, Intel Xeon).", "r²SCAN+rVV10 single point on a slab in our DFT code, with a search for lower electronic states, 2 runs (108 to 133 atoms): 252 to 372 s each on 16 vCPUs (AMD EPYC).", "optB88-vdW single point on a slab in our DFT code, with a search for lower electronic states, 2 runs (108 to 133 atoms): 94 to 253 s each on 16 vCPUs (AMD EPYC, Intel Xeon).", "RPBE single point on a slab in our DFT code, with a search for lower electronic states, 2 runs (108 to 133 atoms): 73 to 117 s each on 16 vCPUs (AMD EPYC).", "rev-vdW-DF2 force constants of an adsorbate by finite differences in our DFT code, 5 runs (133 atoms): 1,172 to 2,394 s each on 16 vCPUs (AMD EPYC, Intel Xeon)."]}